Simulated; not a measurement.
{"formula": "CaZnAl", "space_group": "R-3m", "property": "orbital make-up of the electronic states", "method": {"name": "r²SCAN, with Löwdin's projections of the states", "program": "our DFT code", "known_error": "In our tests on 61 crystals, our DFT code and VASP agreed within 0.05 eV on a centre and 1 point on a share nine times in ten, but another choice of orbitals often changes a share by 10 to 60% of itself, and typically moves a centre by 0.1 eV, or by 0.3 for an early metal's d and 0.7 for a metal's p."}, "notes": ["Our DFT code projects the states on free atoms' orbitals, made orthogonal by Löwdin's method, and our own script averages over energy, so counts and shares are approximate.", "A shell's centre is the mean energy of the middle 80% of its filled states, over all its element's atoms, and its marks are the means around their 10% and 90% points. Its count includes its share of the bonds, so a formally empty shell has one too.", "In our tests against measurement (in arXiv:1505.05245 and arXiv:2007.11150), r²SCAN put the d states of Zn and Cd 1.6 to 3.2 eV too high.", "Energies are from the Fermi level, and states are counted down to −17 eV. A shell may have gaps between its marks, so its centre is a mean and needn't be a level. Weight in a distant band can pull a mark far out, and the centre too.", "Densities of states are of both spins, and are converged to about 5%, except beside narrow peaks and in dips. Those at the Fermi level are averaged over about 0.1 eV, so beside a steep edge they take in its tail.", "The rest of the states lies in shells that aren't named, such as most elements' outer s, or in no orbital, as between the atoms. Most metals' empty p shells aren't projected on, so their neighbours' counts and shares take in part of that weight.", "The empty d shell of Ca is projected on for the shares, and not for the counts.", "The d shell of Ca is wide enough to take in part of the neighbours' states, so its weight at the Fermi level can be too high."], "values": {"filled_shells": {"Zn 3d": {"electrons_per_atom": 10.0, "centre_eV": -7.4, "lower_mark_eV": -7.7, "upper_mark_eV": -7.1}, "Al 3p": {"electrons_per_atom": 2.9, "centre_eV": -2.67, "lower_mark_eV": -6.6, "upper_mark_eV": -0.6}}, "states_at_the_fermi_level_per_eV_per_atom": 0.42, "mean_states_per_eV_per_atom_in_ranges_from_the_fermi_level": {"−1.5 to 0 eV": 0.44, "−0.3 to 0 eV": 0.39, "0 to 0.3 eV": 0.4, "0 to 1.5 eV": 0.44}, "shares_at_the_fermi_level_percent": {"Ca 3d": 39, "Al 3p": 27, "Zn 3d": 1, "the rest": 34}, "states_at_the_fermi_level_per_eV_per_atom_of_its_element": {"Ca 3d": 0.49, "Zn 3d": 0.009, "Al 3p": 0.34}}, "structure": {"cell": {"a": 5.616, "c": 40.146}, "sites": [["Ca", "6c", 0, 0, 0.2372], ["Ca", "6c", 0, 0, 0.3204], ["Ca", "6c", 0, 0, 0.4569], ["Zn", "18h", 0.1625, 0.8375, 0.6121], ["Al", "3a", 0, 0, 0], ["Al", "6c", 0, 0, 0.1074], ["Al", "9d", 0.5, 0, 0.5]], "relaxed_in": "r²SCAN", "starting_structure": "a calculated one from the Alexandria database"}, "ground_state": {"method": "r²SCAN", "program": "our DFT code", "energy_above_hull_meV_per_atom": 2, "magnetic_order": "none"}, "notes_on_the_results": {"notes": ["Within 1.5 eV of the Fermi level the density of states, per eV and atom and averaged over about 0.1 eV, is highest (0.54) at −1.45 eV. Within 1.5 eV of the Fermi level it is lowest (0.38) at +0.20 eV."]}, "run_times": {"this_property": ["Our DFT code, r²SCAN single point with density of states, 2 runs (18 atoms, 8×8×8 k-mesh, 14×14×14 k-mesh for the density of states): 35 s to 1.7 min each on 16 vCPUs.", "Of these, the runs added for the analysis of the shells (methods run: r²SCAN) used 9.3 vCPU-minutes.", "Of these, the runs added for the analysis of the Fermi level (methods run: r²SCAN) used 27 vCPU-minutes.", "A calculation may also rest on runs that weren't added for it."]}}